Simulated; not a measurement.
{"series": "Si2Cl6* → SiCl2SiCl3* + Cl* on IrSi(011)", "what_changes": "the layer that covers the face", "about": "These values are gathered from the members' own records, and the series may have further members that aren't given here. A pair of members is compared in the methods that have both. The methods disagree on it if two put it in opposite orders, each by more than any stated margin, and it's otherwise too close to tell if one is within that margin. Signs are counted likewise. A percentage is null where the mean size is within the margin. Agreement between methods doesn't show that they're right.", "quantities": [{"quantity": "the top above the free molecule, in eV", "methods_and_checks": ["Plane-wave PAW DFT. rev-vdW-DF2 made the structures and vibrations, from starts that learned potentials proposed, and r²SCAN+rVV10, optB88-vdW and RPBE are single points on those structures. optB88-vdW is close kin to rev-vdW-DF2, so their agreement shows little. RPBE has no dispersion, so it binds large fragments too weakly, to the slab and to each other. A star marks what is adsorbed. Energies are electronic, with no zero-point energy unless they say so. PET-MAD ran with D3 dispersion. A covered cell keeps its whole layer, and no barrier to getting through that is counted. Against 15 barriers of small molecules on Ru, Rh, Ir and NiAl, derived from measurements (three are those of functionals that match molecular beams, one of them RPBE), the mean absolute error was 0.41 eV (46% of the mean size) in rev-vdW-DF2, 0.50 (55%) in r²SCAN+rVV10, 0.35 (39%) in optB88-vdW and 0.16 (18%) in RPBE. On average rev-vdW-DF2 put the 7 from the gas 0.56 eV (77%) too low, the 5 splittings on the surface 0.29 eV (31%) too low and the 3 recombinations 0.28 eV (22%) too high. In rev-vdW-DF2, 29 differences between them of over 0.2 eV (0.87 on average) were 58% off, and 86% had the right sign. So rev-vdW-DF2 missed our pass mark (0.2 eV and 25%, with differences under 50% off and 85% right in sign). RPBE met it. Trends between faces are barely tested. No measured case had a halogen, a precursor or a large ligand, or was on Mo or a silicide. That check is of clean faces. Among spectators only two values were checked, water's binding among O on Ru and CO's barrier to burning among O on Rh (with 0.44 of a layer, against the measured 0.5), and the mean absolute error was 0.18 eV (20% of the mean size) in rev-vdW-DF2, 0.33 (37%) in r²SCAN+rVV10, 0.18 (21%) in optB88-vdW and 0.27 (30%) in RPBE. These are too few for a pass."], "members": [{"member": "none", "rev-vdW-DF2": 0.12, "r²SCAN+rVV10": 0.08, "optB88-vdW": 0.0, "RPBE": 1.51}, {"member": "CH2CHCH2*, 4 in the cell, or 2.5 a nm²", "note": "Its own record lists doubts.", "rev-vdW-DF2": 0.63, "r²SCAN+rVV10": 0.67, "optB88-vdW": 0.55, "RPBE": 2.22}, {"member": "PF3*, 6 in the cell, or 3.8 a nm²", "note": "The saddle's mode hardly changes the reacting Si–Cl distance, so it's mainly another motion, such as a turn, a slide or an approach to the slab. Its own record lists doubts.", "rev-vdW-DF2": 0.87, "r²SCAN+rVV10": 0.68, "optB88-vdW": 0.59, "RPBE": 2.52}, {"member": "F*, 8 in the cell, or 5.1 a nm²", "note": "Its own record lists doubts.", "rev-vdW-DF2": 0.86, "r²SCAN+rVV10": 0.8, "optB88-vdW": 0.72, "RPBE": 3.05}, {"member": "Cl*, 12 in the cell, or 7.6 a nm²", "note": "Its own record lists doubts. ", "rev-vdW-DF2": 2.0, "r²SCAN+rVV10": 2.02, "optB88-vdW": 2.0, "RPBE": 4.77}, {"member": "Si*, 12 in the cell, or 7.6 a nm²", "note": "Its own record lists doubts.", "rev-vdW-DF2": -0.4, "r²SCAN+rVV10": -0.37, "optB88-vdW": -0.5, "RPBE": 1.12}, {"member": "P*, 16 in the cell, or 10.2 a nm²", "note": "Its own record lists doubts.", "rev-vdW-DF2": 0.07, "r²SCAN+rVV10": 0.12, "optB88-vdW": -0.07, "RPBE": 1.6}, {"member": "Ir*, 30 in the cell, or 19.1 a nm²", "note": "The saddle's mode hardly changes the reacting Si–Cl distance, so it's mainly another motion, such as a turn, a slide or an approach to the slab. Its own record lists doubts.", "rev-vdW-DF2": -0.73, "r²SCAN+rVV10": -1.03, "optB88-vdW": -0.78, "RPBE": 0.98}], "agreement": {"margin": 0.05, "all methods but RPBE": {"on_each_member's_sign": {"agree": 6, "disagree": 1, "too_close_to_tell": 1}, "on_each_pair's_order": {"agree": 25, "disagree": 0, "too_close_to_tell": 3}}, "all methods": {"on_each_member's_sign": {"agree": 4, "disagree": 3, "too_close_to_tell": 1}, "on_each_pair's_order": {"agree": 25, "disagree": 1, "too_close_to_tell": 2}}, "r²SCAN+rVV10 against rev-vdW-DF2": {"on_each_member's_sign": {"agree": 8, "disagree": 0}, "on_each_pair's_order": {"agree": 25, "disagree": 0, "too_close_to_tell": 3}, "mean_difference": -0.0562, "mean_absolute_difference_as_percent_of_the_mean_size": 12.9, "mean_absolute_difference_in_changes_between_members_as_percent_of_their_mean_size": 13.9}, "optB88-vdW against rev-vdW-DF2": {"on_each_member's_sign": {"agree": 6, "disagree": 1, "too_close_to_tell": 1}, "on_each_pair's_order": {"agree": 25, "disagree": 0, "too_close_to_tell": 3}, "mean_difference": -0.114, "mean_absolute_difference_as_percent_of_the_mean_size": 16.0, "mean_absolute_difference_in_changes_between_members_as_percent_of_their_mean_size": 9.2}, "RPBE against rev-vdW-DF2": {"on_each_member's_sign": {"agree": 6, "disagree": 2}, "on_each_pair's_order": {"agree": 26, "disagree": 0, "too_close_to_tell": 2}, "mean_difference": 1.79, "mean_absolute_difference_as_percent_of_the_mean_size": 252.6, "mean_absolute_difference_in_changes_between_members_as_percent_of_their_mean_size": 48.0}}}]}